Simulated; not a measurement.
{"formula": "SmCoB5O10", "space_group": "P2_1/c", "property": "magnetic ground state among collinear orders", "method": {"name": "r²SCAN+U (U = 2.3 eV on Co)", "program": "our DFT code", "known_error": "On oxides and halides with a U in our tests, it told rightly whether a magnet has a net moment or is an antiferromagnet in 158 of 184, missed measured ordered moments by 0.3 μB on average, and gave an order to 10 of 11 that really have none. Its competing phases and elements may have used any of our builds. Put on one zero, their energies agreed within 0.13 meV per atom in nine of ten, but about one magnetic run in fifty ended in another state."}, "notes": ["The moments are spins alone, and a site's is that within a sphere whose radius is about 0.4 of its atom's shortest bond.", "A label such as O9 counts that element's sites, in the structure's order.", "Sm is calculated as trivalent, with its 4f electrons held in the core, so their moment and levels are left out. Its PAW file is pslibrary's, regenerated with an added f projector that was set by agreement with VASP.", "Sm's empty 4f level may really lie below the conduction band, and narrow the gap.", "In our tests on oxides, the gap in r²SCAN with a U missed measured ones by 0.5 eV on average, and was about as often too wide as too narrow."], "caution": "Some of these results are doubtful; see the notes after them.", "structure": {"cell": {"a": 8.628, "b": 7.605, "c": 12.416, "beta": 130.78}, "sites": [["Sm", "4e", 0.0531, 0.1863, 0.2359], ["Co", "4e", 0.4708, 0.5912, 0.8727], ["B", "4e", 0.0903, 0.6727, 0.6074], ["B", "4e", 0.1545, 0.596, 1.0002], ["B", "4e", 0.2725, 0.0332, 0.0526], ["B", "4e", 0.3489, 0.5787, 0.2621], ["B", "4e", 0.4819, 0.1862, 0.913], ["O", "4e", 0.0273, 0.7243, 0.9857], ["O", "4e", 0.0894, 0.1077, 0.9147], ["O", "4e", 0.1161, 0.5449, 0.8814], ["O", "4e", 0.207, 0.716, 0.2368], ["O", "4e", 0.2273, 0.5232, 0.6442], ["O", "4e", 0.3159, 0.5342, 0.1321], ["O", "4e", 0.3225, 0.6269, 0.5091], ["O", "4e", 0.3185, 0.085, 0.808], ["O", "4e", 0.428, 0.1526, 0.4289], ["O", "4e", 0.4463, 0.1506, 0.1313]], "relaxed_in": "r²SCAN+U (U = 2.3 eV on Co)", "starting_structure": "a calculated one from the Materials Project"}, "values": {"magnetic_order_without_4f_moments": "ferromagnetic", "kind_of_order_is_decided_in_this_method": false, "net_moment_without_4f_moments_μB_per_formula_unit": 3.0, "magnetisation_without_4f_moments_T": 0.23, "site_moments_without_4f_moments_μB": {"Co": 2.63, "O9": 0.05}, "list_of_orders": [{"order": "spins opposed in none of the Co–Co pairs at 3.18 Å, none at 5.10 Å, all at 6.99 Å and all at 7.44 Å", "energy_meV_per_magnetic_atom": 0.0}, {"order": "parallel spins", "energy_meV_per_magnetic_atom": 0}, {"order": "spins opposed in none of the Co–Co pairs at 3.18 Å, half at 5.10 Å, half at 6.99 Å and all at 7.44 Å", "energy_meV_per_magnetic_atom": 0.0}, {"order": "spins opposed in none of the Co–Co pairs at 3.18 Å, all at 5.10 Å, none at 6.99 Å and all at 7.44 Å", "energy_meV_per_magnetic_atom": 0.0}, {"order": "spins opposed in all of the Co–Co pairs at 3.18 Å, half at 5.10 Å, half at 6.99 Å and none at 7.44 Å", "energy_meV_per_magnetic_atom": 2.0}]}, "ground_state": {"method": "r²SCAN+U", "program": "our DFT code", "energy_above_hull_meV_per_atom": 0}, "notes_on_the_results": {"notes": ["By their coarse meshes of k-points, the list's energies can be several meV off.", "The magnetic order is undecided, since the lowest states are too close to rank with confidence. One of them has opposed spins and no net moment, and the values are for another.", "This is the lowest state found from 15 collinear starts. The list's distances and energies, per Co, are from rougher runs with fewer k-points, on the structure relaxed from parallel spins. In the rougher runs, an opposed order at +2.0 meV per Co has a gap in r²SCAN+U that is 0.09 eV wider than parallel spins'. The list leaves out further states, from 0.0 up.", "The electrons with a U may settle in several states, and this is the lowest that a search found in this cell."]}}